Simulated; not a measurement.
{"formula": "SrSc2F8", "space_group": "C2/m", "property": "point defect", "of": {"defect": "interstitial Sr"}, "method": {"name": "HSE06 supercell at one k-point, with the atoms held where r²SCAN left them after a search in PBEsol, and corrected for its size", "program": "VASP 6.6.1, with our DFT code for the band gap and the permittivities, and pydefect 0.10.1 for the correction"}, "notes": ["Charges from +2 to 0 were calculated, in a supercell of 66 atoms whose images lie 9.5 Å apart. There, at one mean-value k-point, away from Γ, VASP relaxed eight defect structures with PBEsol, and then, with r²SCAN, the best at each charge that the defect held. A relaxation stops, often at its first step in the second functional, once it is predicted to gain under 4 meV more in the first or 8 meV in the second, and that gain is counted. One that runs out of steps may have up to 50 meV left. The size correction (after Kumagai and Oba) uses a static permittivity of 10.9 to 13.7 by axis.", "Only its likeliest places were calculated, so a lower one may have been missed.", "The remaining notes are on the crystal's structure and ground state.", "The gap of a halide in r²SCAN is typically 25 to 35% too narrow, by our tests."], "caution": "Some of these results are doubtful; see the notes after them.", "values": {"stable_charges": null, "transition_levels": null}, "structure": {"cell": {"a": 6.547, "b": 9.784, "c": 4.026, "beta": 100.07}, "sites": [["Sr", "2a", 0, 0, 0], ["Sc", "4h", 0, 0.3237, 0.5], ["F", "4g", 0, 0.2593, 0], ["F", "4i", 0.3928, 0, 0.2216], ["F", "8j", 0.1894, 0.1388, 0.5674]], "relaxed_in": "r²SCAN", "starting_structure": "a calculated one from the Alexandria database"}, "ground_state": {"method": "r²SCAN", "program": "our DFT code", "energy_above_hull_meV_per_atom": 13, "magnetic_order": "none"}, "notes_on_the_results": {"notes": ["VASP then ran HSE06 on three of the defect's structures and on the perfect cell, with the atoms held. Those are the states that were stable in r²SCAN or might become so, and the hybrid hasn't tested any other charge. The valence-band top is the perfect cell's highest level, moved by r²SCAN's step from its k-point to the true top, and the gap of 8.1 eV is HSE06's by our DFT code.", "Its levels in HSE06 aren't settled, since not every run finished soundly.", "Counting from the valence-band top, the study from r²SCAN's energies, in the same gap, has (+2/+1) at 6.97 eV; (+1/0) not settled.", "These further numbers aren't settled. By HSE06's own states, at +2 and +1, (+2/+1) lies 0.92 eV below the conduction-band bottom."], "on_the_method": {"known_error": "This sort of defect wasn't checked systematically, but donors' levels deeper than 0.1 eV were 0.3 eV from measured ones on average, and anion vacancies' 0.5 eV."}}, "run_times": {"this_property": ["Our DFT code, r²SCAN single point (11 atoms, 80 k-points): 13 s on 4 vCPUs (Intel Xeon).", "Our DFT code, HSE06 single point with band energies (11 atoms, 45 k-points, bands at 3 k-points): 24 s on 16 vCPUs (AMD EPYC).", "Our DFT code, r²SCAN single point with band energies (11 atoms, 175 k-points, bands at 4 k-points): 20 s on 4 vCPUs (Intel Xeon).", "Our DFT code, r²SCAN DFPT Γ-point phonons, permittivity and Born charges with their ground state (11 atoms, 80 k-points, further k-points of its own for the field's response): 18 s on 16 vCPUs (AMD EPYC).", "pydefect, finite-size charge corrections, 10 runs: 2 to 3 s each on 4 vCPUs, summing to 23 s.", "Its runs, timed or not, include those on the perfect crystal, and the semilocal search for the defect's structures."]}}